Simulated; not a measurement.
{"formula": "La3BiO4Se3", "space_group": "Amm2", "property": "Seebeck coefficient against doping and temperature", "of": {"carriers": "electrons"}, "method": {"name": "Boltzmann equation at a constant relaxation time, on r²SCAN's bands with spin–orbit coupling", "program": "The DFT code and BoltzTraP2 26.3.1", "known_error": "In our only tests with gaps over 1 eV in r²SCAN, on three oxides and TiCoSb, whose gaps reach 2.2 eV, it fell short of all 14 measured coefficients, typically by a third. Our checks add no k-points between the lines that a note describes, so a value can occasionally be off by several times what they show, above all where many bands cross near an edge, as in a supercell."}, "notes": ["Each mass is that of one parabolic band with as many electrons and the same conductivity or Seebeck coefficient.", "The values without an axis are for grains of all orientations side by side.", "While one sign of carrier conducts, the coefficient depends on how the relaxation time changes with energy, and not on its length. The second set of values has scattering in proportion to the density of states, which in doped crystals missed measurements by more, nearly always falling short, and sometimes had the wrong sign.", "Doping only moves the Fermi level in the static crystal's bands, which is crude at 10²¹ per cm³. Phonon drag and polarons are left out, and whether the crystal can be so doped or so heated isn't calculated.", "The remaining notes are on the crystal's structure and ground state.", "Without spin–orbit coupling, the gap in r²SCAN of a compound of Pb, Bi or Po can be far wider than the real one, as it is in PbTe and Bi₂Te₃.", "With spin–orbit coupling a gap in r²SCAN is usually too narrow, so it needn't be nearer the real one than the gap without."], "caution": "Some of these results are doubtful; see the notes after them.", "values": {"net_doping_per_cm3": [1e+18, 1e+19, 1e+20, 1e+21], "seebeck_coefficient_microvolt_per_K": {"300 K": [-606, -410, -229, -91], "600 K": [-724, -526, -331, -155], "900 K": [-778, -582, -386, -197]}, "seebeck_coefficient_with_scattering_by_density_of_states_microvolt_per_K": {"300 K": [-515, -319, -145, -101], "600 K": [-676, -479, -292, -162], "900 K": [-760, -564, -371, -198]}, "seebeck_coefficient_by_axis_microvolt_per_K": {"a": {"300 K": [-568, -372, -195, -141], "600 K": [-819, -621, -434, -290], "900 K": [-900, -708, -511, -307]}, "b": {"300 K": [-619, -423, -244, -98], "600 K": [-724, -526, -330, -139], "900 K": [-756, -560, -362, -162]}, "c": {"300 K": [-590, -393, -205, -42], "600 K": [-663, -465, -267, -71], "900 K": [-690, -492, -294, -90]}}, "conductivity_over_relaxation_time_1e18_per_ohm_m_s": {"300 K": [0.014, 0.13, 1.3, 10], "600 K": [0.011, 0.11, 1.1, 11], "900 K": [0.012, 0.12, 1.2, 12]}, "conductivity_over_relaxation_time_by_axis_1e18_per_ohm_m_s": {"a": {"300 K": [0.0044, 0.043, 0.36, 2.1], "600 K": [0.0041, 0.041, 0.41, 5.3], "900 K": [0.0074, 0.074, 0.76, 10]}, "b": {"300 K": [0.026, 0.26, 2.5, 23], "600 K": [0.024, 0.24, 2.4, 23], "900 K": [0.023, 0.23, 2.3, 23]}, "c": {"300 K": [0.01, 0.1, 0.93, 5.1], "600 K": [0.0062, 0.062, 0.59, 3.9], "900 K": [0.0045, 0.045, 0.43, 3.1]}}, "undoped_seebeck_coefficient_microvolt_per_K": {"900 K": 409}, "undoped_seebeck_coefficient_with_scattering_by_density_of_states_microvolt_per_K": {"900 K": 445}, "undoped_seebeck_coefficient_by_axis_microvolt_per_K": {"a": {"900 K": 772}, "b": {"900 K": 197}, "c": {"900 K": -390}}, "undoped_conductivity_over_relaxation_time_1e18_per_ohm_m_s": {"900 K": 0.00086}, "undoped_conductivity_over_relaxation_time_by_axis_1e18_per_ohm_m_s": {"a": {"900 K": 0.0011}, "b": {"900 K": 0.0013}, "c": {"900 K": 0.00015}}, "undoped_carriers_of_each_sign_per_cm3": {"900 K": 2.3e+16}, "fermi_level_above_the_conduction_band_bottom_eV": {"300 K": [-0.11, -0.05, 0.01, 0.12], "600 K": [-0.3, -0.18, -0.05, 0.1], "900 K": [-0.49, -0.32, -0.13, 0.08]}, "conductivity_mass_in_electron_masses": {"300 K": [2.1, 2.1, 2.2, 2.8], "600 K": [2.5, 2.5, 2.5, 2.6], "900 K": [2.4, 2.4, 2.4, 2.3]}, "seebeck_mass_in_electron_masses": {"300 K": [2.4, 2.4, 2.7, 3.2], "600 K": [3.0, 3.0, 3.0, 3.2], "900 K": [3.1, 3.1, 3.1, 3.1]}, "highest_power_factor_over_relaxation_time_1e10_W_per_m_K2_s": {"300 K": 9.4, "600 K": 26, "900 K": 47}, "doping_at_that_power_factor_per_cm3": {"300 K": 5e+20, "600 K": 1e+21, "900 K": 1e+21}, "seebeck_coefficient_at_that_power_factor_microvolt_per_K": {"300 K": -127, "600 K": -155, "900 K": -197}, "gap_of_these_bands_eV": 1.54}, "structure": {"cell": {"a": 8.495, "b": 4.069, "c": 13.265}, "sites": [["La", "2a", 0, 0, 0], ["La", "4c", 0.2378, 0, 0.3121], ["Bi", "2b", 0.5, 0, 0.9776], ["O", "2a", 0, 0, 0.4127], ["O", "2b", 0.5, 0, 0.3862], ["O", "4c", 0.2494, 0, 0.9084], ["Se", "2a", 0, 0, 0.6892], ["Se", "4c", 0.3534, 0, 0.6407]], "relaxed_in": "r²SCAN", "starting_structure": "a calculated one, made by putting other elements into a structure from the Materials Project or the Crystallography Open Database and relaxing it with the learned potential PET-OMat"}, "ground_state": {"method": "r²SCAN", "program": "dft", "energy_above_hull_meV_per_atom": 25, "magnetic_order": "none"}, "notes_on_the_results": {"notes": ["The bands have a gap of 1.54 eV, against a gap of 1.73 eV without spin–orbit coupling. r²SCAN puts empty f bands too low and filled ones too high, so these results would be unreliable if the narrow f bands of La lay near a band edge, which this calculation doesn't tell.", "Within 0.3 eV of their bottom, the conduction bands have minima at a point near k = (0.5, 0.04, 1) (2 valleys, in one spin–orbit branch), at a point near k = (0, 0.19, 0) (2 valleys, in one spin–orbit branch, 0.07 eV higher), at the zone-boundary point k = (0.5, 0, 0) (one valley, in one spin–orbit branch, 0.16 eV higher), at a point near k = (0.5, 0.04, 0.25) (2 valleys, in one spin–orbit branch, 0.22 eV higher) and further off at other points. Here k is in the reciprocal axes of the conventional cell. Valleys with a barrier of under 15 meV between them count as one. Where the coupling parts the spins, a valley that is named for a point may lie beside it. Where two bands cross, the interpolation can make the crossing look like a valley.", "The sums count the calculated bands' states within 1.2 eV of the band edges, with BoltzTraP2's limit on the Fermi function's argument (fd._FD_XMAX) set to 60. For the second set, our script finds the mean squared velocity at each energy in bins of 0.005 meV, on up to eight randomly shifted k-meshes.", "BoltzTraP2 interpolated the bands from 1,249 k-points that symmetry leaves distinct, and misses further points near the edges by about 2 meV. The crystal's lattice planes lie up to 8.5 Å apart, so each k-point near a band edge was put on a line of 12 across the zone, at right angles to those planes. As a check, the sums were repeated with lines of half as many, and with a Fourier series that is smoother from one line to the next, each time with other random shifts. That changes the given tables of Seebeck coefficients and conductivities by 4% or less, with a coefficient's size taken as at least 86 μV/K and at most 500.", "The undoped values hang on the gap, and the coefficient above all on the assumption that electrons and holes have the same relaxation time. At 900 K they hold only for a perfect crystal, since a real one's defects can outnumber so few carriers. At 300 and 600 K so few carriers cross the gap that they aren't given.", "The highest power factor is sought among the dopings of 10¹⁷ to 10²¹ per cm³ that give the coefficient the carriers' own sign, and leave the Fermi level within 0.5 eV of the gap. At 600 and 900 K it is still rising at one of those limits."]}, "run_times": {"this_property": ["r²SCAN+SOC single point with band energies, 4 runs (11 atoms, 48 k-points): from 8 s (bands at 4 k-points) to 3.4 min (bands at 249 k-points) on 16 vCPUs, summing to 5.7 min.", "r²SCAN+SOC single point with band energies, 4 runs (11 atoms, 48 k-points): from 1.9 min to 4.9 min (both of those: bands at 209 k-points) on 16 vCPUs (Intel Xeon), summing to 14 min.", "BoltzTraP2, band interpolation and Boltzmann transport, 3 runs (11 atoms, 14 bands): from 34 s (990 irreducible k-points) to 39 s (1,249 irreducible k-points) on 4 vCPUs (AMD EPYC), summing to 1.8 min.", "BoltzTraP2, band interpolation and search for valleys (11 atoms, 14 bands, 420 irreducible k-points): 11 s on 4 vCPUs (AMD EPYC).", "Together these used 5.4 vCPU-hours."]}}